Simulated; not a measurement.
{"formula": "BaCa(CO3)2", "space_group": "P2_1/m", "property": "large polarons", "method": {"name": "r²SCAN, by Fröhlich's model and Feynman's solution of it, from the band masses, the Born charges and the vibrations at Γ", "program": "dft", "known_error": "In our tests on six simple semiconductors and halides, the electrons' coupling lay within 20% of the value that follows from measurements in five (listed by Devreese, arXiv:cond-mat/0004497) and was half of it in CuCl (whose measured phonon we took from memory), and holes, edges of d or f bands and compounds of Pb, Bi or Po weren't tested."}, "notes": ["Masses are in electron masses, at the polar phonons' energy from each band edge, and α is the Fröhlich coupling. The model leaves out short-range forces, which can trap a carrier whatever its α.", "Here k is in the reciprocal vectors of the cell that is given.", "The remaining notes are on the crystal's structure and ground state.", "The gap in r²SCAN is typically 20 to 30% too narrow, by our tests."], "values": {"electron_frohlich_coupling": 6.03, "electron_polaron_binding_meV": null, "electron_polaron_mass_m_e": null, "hole_frohlich_coupling": 8.29, "hole_polaron_binding_meV": null, "hole_polaron_mass_m_e": null, "mean_longitudinal_polar_phonon_meV": 46}, "structure": {"cell": {"a": 6.54, "b": 5.248, "c": 8.093, "beta": 106.2}, "sites": [["Ba", "2e", 0.2102, 0.25, 0.3518], ["Ca", "2e", 0.3038, 0.25, 0.8767], ["C", "2e", 0.7478, 0.25, 0.399], ["C", "2e", 0.7531, 0.25, 0.8854], ["O", "2e", 0.64, 0.25, 0.5086], ["O", "2e", 0.9374, 0.25, 0.8638], ["O", "4f", 0.1923, 0.5382, 0.6538], ["O", "4f", 0.3475, 0.5393, 0.1064]], "relaxed_in": "r²SCAN", "starting_structure": "a measured one from the Crystallography Open Database"}, "ground_state": {"method": "r²SCAN", "program": "dft", "energy_above_hull_meV_per_atom": 0, "magnetic_order": "none"}, "notes_on_the_results": {"notes": ["ε∞ is 2.73 and ε₀ is 8.38, and 1/ε∞ − 1/ε₀, as a mean over directions, is 0.247. The longitudinal polar modes that screen most lie between 17 and 187 meV. One mean stands for them only roughly.", "Electrons, at the zone-boundary point k = (0.5, 0, −0.5): the conductivity mass is 1.6, and α uses ⟨√m⟩² = 1.7. Summed over the polar modes, α is 6.03, and with a mean phonon of 46 meV the length √(ħ/2mω) is 7.0 Å. The polaron is bound by 309 meV, and its mass is 14. With the band's anisotropy, the coupling adds to the polaron's mass, to first order, as α = 6.85 would in a round band. By direction and band, the masses run from about 1.0 to 5.5 or more, so one mass stands for them only roughly. The polaron's binding and mass count as no value, since so strongly coupled a carrier may well trap itself and hop, which a large polaron's model doesn't describe. Another valley at the zone-boundary point k = (0, 0, 0.5), 0.06 eV further from the gap, is left out.", "Holes, at the zone-boundary point k = (0.5, 0, 0): the conductivity mass is 2.9, and α uses ⟨√m⟩² = 3.1. Summed over the polar modes, α is 8.29, and with a mean phonon of 45 meV the length √(ħ/2mω) is 5.2 Å. The polaron is bound by 457 meV, and its mass is 150. With the band's anisotropy, the coupling adds to the polaron's mass, to first order, as α = 9.81 would in a round band. By direction and band, the masses run from about 1.7 to 15 or more, so one mass stands for them only roughly. The polaron's binding and mass count as no value, since so strongly coupled a carrier may well trap itself and hop, which a large polaron's model doesn't describe. At the zone-boundary point k = (0.5, 0, −0.5) the valence bands are within 0.05 eV of this edge, which a parabola with that conductivity mass wouldn't be, so the holes' values are rough.", "Each band within 0.12 eV of an edge is calculated out to 0.4 Å⁻¹ from it, and interpolated smoothly between the calculated directions. The conductivity mass is from the carriers' mean squared speed in those bands, by Boltzmann's weights. Their kT is set to two fifths of the phonons' energy, so that a parabolic band's current would be carried at that energy.", "For the coupling and the range of masses, a band is taken as a parabola in each direction, which understates α and the polaron's mass where it flattens further out. Where it doesn't reach the phonons' energy, the parabola is fitted where it comes nearest to that, and is rough. In the coupling, a split-off band counts by its Boltzmann factor at 300 K, or is left out if it's over 0.04 eV away and flat in some direction. A polaron's mass is the conductivity mass times the factor that Feynman's whole solution gives for the ellipsoid that best fits its band."]}, "run_times": {"this_property": ["r²SCAN DFPT Γ-point phonons, permittivity and Born charges with their ground state (20 atoms, 36 k-points): 3.2 min on 16 vCPUs (AMD EPYC).", "r²SCAN single point with band energies, 2 runs (20 atoms, 36 k-points, bands at 105 k-points): 9 to 14 s each on 16 vCPUs (AMD EPYC).", "r²SCAN single point with band energies, 3 runs (20 atoms, 36 k-points, bands at 5 k-points): 6 s each on 4 vCPUs (AMD EPYC), summing to 18 s.", "Together these used 59 vCPU-minutes."]}}